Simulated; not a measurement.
{"formula": "Ba3SbP", "space_group": "P2_1/c", "property": "orbital make-up of the electronic states", "method": {"name": "r²SCAN+rVV10, with Löwdin's projections of the states", "program": "our DFT code", "known_error": "In our tests on 61 crystals, our DFT code and VASP agreed within 0.05 eV on a centre and 1 point on a share nine times in ten, but another choice of orbitals often changes a share by 10 to 60% of itself, and typically moves a centre by 0.1 eV, or by 0.3 for an early metal's d and 0.7 for a metal's p."}, "notes": ["Our DFT code projects the states on free atoms' orbitals, made orthogonal by Löwdin's method, and our own script averages over energy, so counts and shares are approximate.", "A shell's centre is the mean energy of the middle 80% of its filled states, over all its element's atoms, and its marks are the means around their 10% and 90% points. Its count includes its share of the bonds, so a formally empty shell has one too.", "Energies are from the valence-band top, and states are counted down to −17 eV. A shell may have gaps between its marks, so its centre is a mean and needn't be a level. Weight in a distant band can pull a mark far out, and the centre too.", "The shares of the highest filled and the lowest empty state are means over any states that are degenerate with them. Those within 0.3 eV can differ, since a flatter band nearby can outweigh that state.", "The rest of the states lies in shells that aren't named, such as most elements' outer s, or in no orbital, as between the atoms. Most metals' empty p shells aren't projected on, so their neighbours' counts and shares take in part of that weight.", "The empty d shell of Ba is projected on for the shares, and not for the counts.", "The d shell of Ba is wide enough to take in part of the neighbours' states, so its weight in the filled states can be too high.", "These states are calculated without spin–orbit coupling, which would split Ba 5p and Sb 5p.", "The remaining notes are on the crystal's structure and ground state.", "Without spin–orbit coupling, a narrow gap in r²SCAN+rVV10 of a compound of Sb, Te, Hg or Tl can be too wide as well as too narrow."], "values": {"filled_shells": {"Ba 5p": {"electrons_per_atom": 6.0, "centre_eV": -13.37, "lower_mark_eV": -13.8, "upper_mark_eV": -13.0}, "Sb 5s": {"electrons_per_atom": 1.8, "centre_eV": -7.83, "lower_mark_eV": -8.2, "upper_mark_eV": -7.7}, "Sb 5p": {"electrons_per_atom": 4.9, "centre_eV": -1.05, "lower_mark_eV": -1.8, "upper_mark_eV": -0.4}, "P 3p": {"electrons_per_atom": 5.0, "centre_eV": -0.84, "lower_mark_eV": -1.7, "upper_mark_eV": -0.2}}, "shares_within_0.3_eV_of_the_valence_band_top_percent": {"P 3p": 61, "Ba 5d": 19, "Sb 5p": 14, "the rest": 6}, "shares_within_0.3_eV_of_the_conduction_band_bottom_percent": {"Ba 5d": 78, "Sb 5p": 5, "P 3p": 3, "Sb 5s": 1, "the rest": 13}, "shares_of_the_highest_filled_state_percent": {"P 3p": 71, "Ba 5d": 20, "Sb 5p": 4, "the rest": 5}, "shares_of_the_lowest_empty_state_percent": {"Ba 5d": 83, "Sb 5p": 6, "P 3p": 3, "the rest": 8}}, "structure": {"cell": {"a": 9.634, "b": 8.948, "c": 9.319, "beta": 100.26}, "sites": [["Ba", "4e", 0.0464, 0.0005, 0.2192], ["Ba", "4e", 0.2602, 0.6109, 0.0783], ["Ba", "4e", 0.3718, 0.2082, 0.9793], ["Sb", "4e", 0.4062, 0.5654, 0.7628], ["P", "4e", 0.0636, 0.216, 0.5159]], "relaxed_in": "r²SCAN+rVV10", "starting_structure": "a calculated one from the Alexandria database"}, "ground_state": {"method": "r²SCAN+rVV10", "program": "our DFT code", "energy_above_hull_meV_per_atom": 29, "magnetic_order": "none"}, "notes_on_the_results": {"notes": ["The highest energy at which Ba 5p holds most of the states is −12.86 eV, and the next band begins 4.30 eV above that."]}, "run_times": {"this_property": ["Our DFT code, r²SCAN+rVV10 single point with density of states, 2 runs (20 atoms, 48 k-points, 252-point k-mesh for the density of states): 86 to 90 s each on 16 vCPUs (AMD EPYC).", "Of these, the runs added for the analysis of the shells (methods run: r²SCAN+rVV10) used 23 vCPU-minutes.", "Of these, the runs added for the analysis of the band edges (methods run: r²SCAN+rVV10) used 24 vCPU-minutes.", "A calculation may also rest on runs that weren't added for it."]}}